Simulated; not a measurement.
{"material": "amorphous Ta₂O₅ on Si₃Ge", "family": "amorphous insulators on silicon, germanium and other cubic channels", "design": {"channel": "Si3Ge", "host": "Ta", "guest": null, "share": 0.2, "nitrogen": 0}, "what": "one periodic stack of amorphous Ta₂O₅ and Si₃Ge(001), with two interfaces", "formula": "Ta32Ge24O96Si64", "method": "A stack is periodic, with two abrupt interfaces on Si₃Ge(001), and has no native oxide, interlayer, hydrogen or fixed charge. The insulator has just enough extra anions to take the electrons of the faces' cut bonds. The channel is an unstrained, ordered cell of eight atoms, and not a random alloy. The insulator was melted and quenched between the faces by the learned potential PET-MAD, with every mass set to 25 u, under restraints that keep the channel whole, its back bonds free of anions, the anions apart and the film unpolarised. Then r²SCAN relaxed it for up to about eight steps at one k-point, with the channel's inner planes held, and lined up the two sides by the potentials at their atoms. The insulator's edges are medians over 6 cells of the glass alone, which PET-MAD quenched and r²SCAN relaxed. They are from PBE0 with 1/ε∞ of exact exchange, in one snapshot of PET-MAD's zero-point and 300 K vibrations. The channel's edges are HSE06's at r²SCAN's lattice, with the valence edge raised as spin–orbit coupling raises r²SCAN's. The code is our DFT code, but for the channel's lattice and spin–orbit shift and the glass's ε∞, which are VASP's.", "check_against_measurements": {"summary": "This method failed its check, against internal photoemission from one group on 12 channels and photoemission from seven groups on silicon. Between channels, a change in the insulator's conduction edge over the channel's valence edge was 0.68 eV off (root mean square), where 0.5 was allowed and predicting no change gives 0.70. A change of insulator was 0.69 eV off for electrons, against 0.64, and 0.87 for holes, against 0.92. Without silica, both were about twice as far off as predicting no change. Against internal photoemission, the conduction edges of insulators other than silica lay 0.5 eV too low on silicon, on average, and 0.5 eV too high on germanium. Barriers for holes were 0.7 eV too high on average, and Al₂O₃'s and HfO₂'s on silicon 0.9 to 2.3 eV too high. Nine of the alloy channels weren't compared, SiGe among them. The channel's gap, which the barrier for electrons subtracts, is unchecked, as are the density, the permittivity and the bonds.", "properties": {}}, "caveats": ["The potential feels no long-range field, and it sets where the ions near the interface end up, and so the interface's dipole. Melting eight pairs again in r²SCAN moved their mean barriers by up to 0.7 eV, and the standard errors leave that out.", "A stack has a gap if r²SCAN gives it over 0.3 eV at its one k-point. The others are averaged in, and the mean is unsound if they are the majority.", "By our own rule, a cell is partly crystallised if its cations' strongest Bragg peak is over half a perfect crystal's. Glassy ones have 0.15 to 0.4 of it, and some lie between.", "The hybrid's gaps of these glasses can miss those of real films by about 2 eV either way. Silica's is 9.9 eV against a measured 8.9 (Afanas'ev and Stesmans, 2000)."], "against_photoemission": "This very pair wasn't compared. In the check's Ta₂O₅ on Si, the barrier for holes is 0.53 eV above one group's measured value. This design may miss by another amount.", "this_stack": {"electron_barrier_ev": 0.652, "hole_barrier_ev": 4.111, "r2scan_gap_at_one_k_point_ev": 0.574}, "mean_of_all_stacks": {"electron_barrier_ev": 0.82, "hole_barrier_ev": 3.944, "percent_with_a_gap": 90.0}, "partly_crystallised": false, "strongest_bragg_peak_of_the_cations": 0.296, "mean_atom_of_the_channel_faces": {"bonds_to_insulator_anions": 2.188, "bonds_to_insulator_cations": 0.062, "bonds_along_the_face": 0.0, "share_with_under_four_bonds": 0.0}, "largest_force_left_ev_angstrom": 0.361, "quench_ps": 13.8, "structure_from_learned_potential": {"lattice_angstrom": [[10.99, 0.0, 0.0], [0.0, 10.99, 0.0], [0.0, 0.0, 32.941]], "sites_fractional": [["Si", 0.0171, 0.0408, 0.4182], ["Si", 0.2274, 0.2337, 0.4172], ["Si", 0.9569, 0.4793, 0.4162], ["Si", 0.2738, 0.7695, 0.4202], ["Si", 0.4485, 0.9967, 0.4276], ["Si", 0.7599, 0.2713, 0.4201], ["Si", 0.519, 0.535, 0.4162], ["Si", 0.7193, 0.7377, 0.417], ["Ge", 0.1146, 0.3767, 0.3778], ["Si", 0.3691, 0.1239, 0.376], ["Ge", 0.12, 0.8772, 0.381], ["Si", 0.3749, 0.6344, 0.3753], ["Ge", 0.617, 0.3754, 0.378], ["Si", 0.8709, 0.1346, 0.3766], ["Ge", 0.6084, 0.8798, 0.3762], ["Si", 0.8651, 0.6305, 0.376], ["Si", 0.9972, 0.2506, 0.3334], ["Ge", 0.246, 0.9974, 0.334], ["Si", 0.9989, 0.7504, 0.3358], ["Ge", 0.2487, 0.5009, 0.3354], ["Si", 0.4967, 0.2475, 0.3349], ["Ge", 0.7485, 0.9992, 0.3354], ["Si", 0.4992, 0.7495, 0.3321], ["Ge", 0.7468, 0.4992, 0.3335], ["Si", 0.1236, 0.1264, 0.2919], ["Si", 0.3764, 0.3736, 0.2919], ["Si", 0.1236, 0.6264, 0.2919], ["Si", 0.3764, 0.8736, 0.2919], ["Si", 0.6236, 0.1264, 0.2919], ["Si", 0.8764, 0.3736, 0.2919], ["Si", 0.6236, 0.6264, 0.2919], ["Si", 0.8764, 0.8736, 0.2919], ["Si", 0.9986, 0.0014, 0.2511], ["Si", 0.2514, 0.2486, 0.2511], ["Si", 0.9986, 0.5014, 0.2511], ["Si", 0.2514, 0.7486, 0.2511], ["Si", 0.4986, 0.0014, 0.2511], ["Si", 0.7514, 0.2486, 0.2511], ["Si", 0.4986, 0.5014, 0.2511], ["Si", 0.7514, 0.7486, 0.2511], ["Ge", 0.1236, 0.3736, 0.2094], ["Si", 0.3764, 0.1264, 0.2094], ["Ge", 0.1236, 0.8736, 0.2094], ["Si", 0.3764, 0.6264, 0.2094], ["Ge", 0.6236, 0.3736, 0.2094], ["Si", 0.8764, 0.1264, 0.2094], ["Ge", 0.6236, 0.8736, 0.2094], ["Si", 0.8764, 0.6264, 0.2094], ["Si", 0.9986, 0.2486, 0.1668], ["Ge", 0.2514, 0.0014, 0.1668], ["Si", 0.9986, 0.7486, 0.1668], ["Ge", 0.2514, 0.5014, 0.1668], ["Si", 0.4986, 0.2486, 0.1668], ["Ge", 0.7514, 0.0014, 0.1668], ["Si", 0.4986, 0.7486, 0.1668], ["Ge", 0.7514, 0.5014, 0.1668], ["Si", 0.1236, 0.1264, 0.1251], ["Si", 0.3764, 0.3736, 0.1251], ["Si", 0.1236, 0.6264, 0.1251], ["Si", 0.3764, 0.8736, 0.1251], ["Si", 0.6236, 0.1264, 0.1251], ["Si", 0.8764, 0.3736, 0.1251], ["Si", 0.6236, 0.6264, 0.1251], ["Si", 0.8764, 0.8736, 0.1251], ["Si", 0.998, 0.0042, 0.0829], ["Si", 0.2423, 0.2584, 0.0868], ["Si", 0.0011, 0.5017, 0.0836], ["Si", 0.251, 0.7503, 0.0815], ["Si", 0.497, 0.0035, 0.0861], ["Si", 0.752, 0.251, 0.0836], ["Si", 0.4967, 0.5022, 0.0831], ["Si", 0.7519, 0.7478, 0.087], ["Ge", 0.1026, 0.3558, 0.0416], ["Si", 0.3706, 0.1375, 0.0488], ["Ge", 0.1159, 0.8701, 0.0394], ["Si", 0.3815, 0.6316, 0.0388], ["Ge", 0.617, 0.3667, 0.0419], ["Si", 0.8804, 0.1375, 0.0408], ["Ge", 0.5997, 0.8486, 0.0495], ["Si", 0.8791, 0.633, 0.0439], ["Si", 0.0065, 0.2108, 0.9831], ["Ge", 0.233, 0.0288, 0.0064], ["Si", 0.9568, 0.7817, 0.9975], ["Ge", 0.2566, 0.4755, 0.0038], ["Si", 0.4677, 0.2628, 0.0006], ["Ge", 0.7426, 0.9823, 0.0162], ["Si", 0.501, 0.6912, 0.9817], ["Ge", 0.733, 0.5197, 0.006], ["O", 0.6224, 0.7203, 0.6567], ["O", 0.1092, 0.9109, 0.7943], ["O", 0.1812, 0.77, 0.7369], ["O", 0.651, 0.0287, 0.9742], ["O", 0.0001, 0.267, 0.7648], ["O", 0.8106, 0.8804, 0.67], ["O", 0.8015, 0.8476, 0.8515], ["O", 0.885, 0.6981, 0.6124], ["O", 0.7416, 0.0378, 0.7458], ["O", 0.4642, 0.1292, 0.7638], ["O", 0.058, 0.5217, 0.8821], ["O", 0.136, 0.1407, 0.9843], ["Ta", 0.9248, 0.1428, 0.8892], ["O", 0.1667, 0.7731, 0.5996], ["O", 0.0618, 0.2481, 0.8816], ["O", 0.776, 0.789, 0.4602], ["O", 0.4912, 0.0981, 0.5881], ["O", 0.5144, 0.9789, 0.8977], ["Ta", 0.8928, 0.875, 0.4919], ["O", 0.2542, 0.2888, 0.7632], ["O", 0.8467, 0.9176, 0.541], ["Ta", 0.0527, 0.6476, 0.6053], ["O", 0.6977, 0.2255, 0.463], ["O", 0.3575, 0.9549, 0.8199], ["O", 0.8813, 0.5802, 0.7198], ["O", 0.4055, 0.0791, 0.4688], ["O", 0.9669, 0.3789, 0.6931], ["Ta", 0.7402, 0.7946, 0.625], ["Ta", 0.281, 0.874, 0.6273], ["Ta", 0.9616, 0.9136, 0.8242], ["O", 0.4564, 0.3306, 0.6302], ["O", 0.0688, 0.638, 0.6647], ["O", 0.2282, 0.4935, 0.948], ["O", 0.421, 0.8016, 0.7528], ["Ta", 0.0445, 0.6412, 0.7211], ["Ta", 0.1196, 0.3891, 0.9107], ["O", 0.8668, 0.8556, 0.7818], ["Ta", 0.5092, 0.748, 0.7049], ["O", 0.2599, 0.2745, 0.5967], ["O", 0.3218, 0.195, 0.833], ["Ta", 0.3354, 0.3667, 0.8281], ["O", 0.8325, 0.3135, 0.8909], ["O", 0.8111, 0.605, 0.8957], ["O", 0.5014, 0.8322, 0.9691], ["O", 0.3874, 0.8199, 0.6698], ["Ta", 0.3676, 0.4011, 0.4953], ["O", 0.6259, 0.6282, 0.431], ["O", 0.0328, 0.3421, 0.9578], ["Ta", 0.6311, 0.3708, 0.8062], ["O", 0.2527, 0.0117, 0.7415], ["Ta", 0.2832, 0.8479, 0.784], ["O", 0.2226, 0.695, 0.4597], ["O", 0.4574, 0.4961, 0.4607], ["O", 0.5727, 0.4064, 0.9213], ["Ta", 0.105, 0.6178, 0.4949], ["O", 0.0357, 0.6095, 0.5488], ["Ta", 0.7395, 0.4422, 0.9052], ["O", 0.6772, 0.4691, 0.8479], ["Ta", 0.8037, 0.8894, 0.7279], ["O", 0.1267, 0.1331, 0.4324], ["O", 0.9738, 0.976, 0.8841], ["Ta", 0.4921, 0.0005, 0.9534], ["O", 0.5942, 0.0234, 0.4397], ["O", 0.0101, 0.7524, 0.8581], ["O", 0.4922, 0.5832, 0.7132], ["Ta", 0.1032, 0.3369, 0.726], ["O", 0.1614, 0.5064, 0.6052], ["O", 0.0001, 0.5423, 0.4596], ["Ta", 0.3781, 0.1647, 0.621], ["Ta", 0.4651, 0.0979, 0.8183], ["O", 0.7509, 0.0971, 0.8862], ["Ta", 0.3332, 0.1773, 0.7262], ["O", 0.7898, 0.4564, 0.9599], ["O", 0.1505, 0.5018, 0.7303], ["O", 0.2157, 0.4892, 0.5049], ["O", 0.4806, 0.1782, 0.9608], ["O", 0.735, 0.8417, 0.9206], ["Ta", 0.1093, 0.616, 0.8317], ["O", 0.9707, 0.8068, 0.7186], ["O", 0.4119, 0.4958, 0.8649], ["O", 0.3826, 0.5356, 0.6447], ["O", 0.4808, 0.2737, 0.5083], ["Ta", 0.5671, 0.9322, 0.5738], ["O", 0.4135, 0.8627, 0.5884], ["O", 0.2456, 0.7167, 0.8202], ["O", 0.7002, 0.4465, 0.7579], ["O", 0.263, 0.0351, 0.6121], ["O", 0.7545, 0.2484, 0.8004], ["O", 0.9303, 0.1417, 0.9454], ["Ta", 0.496, 0.4413, 0.677], ["O", 0.1908, 0.2271, 0.6923], ["O", 0.4386, 0.6169, 0.943], ["O", 0.6504, 0.7807, 0.5732], ["O", 0.7924, 0.2571, 0.7211], ["O", 0.5472, 0.2417, 0.8384], ["Ta", 0.8733, 0.7581, 0.9013], ["O", 0.0233, 0.622, 0.7856], ["Ta", 0.8559, 0.1614, 0.7645], ["O", 0.8608, 0.3759, 0.4322], ["O", 0.6372, 0.637, 0.9857], ["O", 0.1497, 0.9182, 0.6675], ["O", 0.9179, 0.0825, 0.8192], ["O", 0.9696, 0.0376, 0.7307], ["Ta", 0.3161, 0.4367, 0.6014], ["O", 0.3927, 0.4623, 0.5526], ["O", 0.3897, 0.3815, 0.9826], ["O", 0.9457, 0.0095, 0.4608], ["Ta", 0.1026, 0.9311, 0.7205], ["O", 0.0324, 0.7826, 0.497], ["O", 0.2832, 0.3443, 0.8942], ["Ta", 0.7987, 0.4264, 0.7105], ["O", 0.6656, 0.9598, 0.6182], ["O", 0.971, 0.7411, 0.9494], ["Ta", 0.6786, 0.9533, 0.8758], ["O", 0.4621, 0.4101, 0.7925], ["O", 0.6086, 0.0176, 0.5246], ["Ta", 0.4095, 0.4631, 0.9201], ["O", 0.438, 0.3265, 0.7114], ["O", 0.6035, 0.9889, 0.8254], ["O", 0.4034, 0.1162, 0.6754], ["O", 0.2836, 0.3028, 0.4573], ["O", 0.8617, 0.8917, 0.9945], ["O", 0.656, 0.802, 0.7304], ["O", 0.1967, 0.4636, 0.8216], ["Ta", 0.5639, 0.1327, 0.4856], ["O", 0.377, 0.8673, 0.4355], ["O", 0.6711, 0.4436, 0.6718], ["O", 0.3221, 0.989, 0.9635]]}, "structure_after_r2scan": {"lattice_angstrom": [[10.99, 0.0, 0.0], [0.0, 10.99, 0.0], [0.0, 0.0, 32.941]], "sites_fractional": [["Si", 0.0194, 0.0367, 0.4166], ["Si", 0.2305, 0.2278, 0.4166], ["Si", 0.9614, 0.4755, 0.4167], ["Si", 0.2773, 0.7759, 0.4186], ["Si", 0.473, 0.9875, 0.4209], ["Si", 0.7608, 0.27, 0.4199], ["Si", 0.5201, 0.529, 0.4139], ["Si", 0.7188, 0.7288, 0.4102], ["Ge", 0.1167, 0.373, 0.3784], ["Si", 0.3745, 0.1239, 0.3757], ["Ge", 0.1211, 0.8763, 0.3798], ["Si", 0.3726, 0.631, 0.3756], ["Ge", 0.6181, 0.371, 0.377], ["Si", 0.8703, 0.1322, 0.3769], ["Ge", 0.6067, 0.8753, 0.3737], ["Si", 0.8717, 0.6246, 0.375], ["Si", 0.9965, 0.2493, 0.3334], ["Ge", 0.2486, 0.9996, 0.3336], ["Si", 0.0, 0.7494, 0.3348], ["Ge", 0.2472, 0.4993, 0.335], ["Si", 0.496, 0.247, 0.3336], ["Ge", 0.7484, 0.9984, 0.3345], ["Si", 0.4961, 0.7459, 0.3311], ["Ge", 0.7475, 0.4975, 0.3329], ["Si", 0.1236, 0.1264, 0.2919], ["Si", 0.3764, 0.3736, 0.2919], ["Si", 0.1236, 0.6264, 0.2919], ["Si", 0.3764, 0.8736, 0.2919], ["Si", 0.6236, 0.1264, 0.2919], ["Si", 0.8764, 0.3736, 0.2919], ["Si", 0.6236, 0.6264, 0.2919], ["Si", 0.8764, 0.8736, 0.2919], ["Si", 0.9986, 0.0014, 0.2511], ["Si", 0.2514, 0.2486, 0.2511], ["Si", 0.9986, 0.5014, 0.2511], ["Si", 0.2514, 0.7486, 0.2511], ["Si", 0.4986, 0.0014, 0.2511], ["Si", 0.7514, 0.2486, 0.2511], ["Si", 0.4986, 0.5014, 0.2511], ["Si", 0.7514, 0.7486, 0.2511], ["Ge", 0.1236, 0.3736, 0.2094], ["Si", 0.3764, 0.1264, 0.2094], ["Ge", 0.1236, 0.8736, 0.2094], ["Si", 0.3764, 0.6264, 0.2094], ["Ge", 0.6236, 0.3736, 0.2094], ["Si", 0.8764, 0.1264, 0.2094], ["Ge", 0.6236, 0.8736, 0.2094], ["Si", 0.8764, 0.6264, 0.2094], ["Si", 0.9986, 0.2486, 0.1668], ["Ge", 0.2514, 0.0014, 0.1668], ["Si", 0.9986, 0.7486, 0.1668], ["Ge", 0.2514, 0.5014, 0.1668], ["Si", 0.4986, 0.2486, 0.1668], ["Ge", 0.7514, 0.0014, 0.1668], ["Si", 0.4986, 0.7486, 0.1668], ["Ge", 0.7514, 0.5014, 0.1668], ["Si", 0.1236, 0.1264, 0.1251], ["Si", 0.3764, 0.3736, 0.1251], ["Si", 0.1236, 0.6264, 0.1251], ["Si", 0.3764, 0.8736, 0.1251], ["Si", 0.6236, 0.1264, 0.1251], ["Si", 0.8764, 0.3736, 0.1251], ["Si", 0.6236, 0.6264, 0.1251], ["Si", 0.8764, 0.8736, 0.1251], ["Si", 0.9984, 0.0001, 0.0817], ["Si", 0.2436, 0.2555, 0.0872], ["Si", 0.0032, 0.4998, 0.0839], ["Si", 0.2555, 0.746, 0.0808], ["Si", 0.5056, 0.9968, 0.0862], ["Si", 0.7576, 0.2448, 0.0833], ["Si", 0.4996, 0.5005, 0.0834], ["Si", 0.7476, 0.7531, 0.0848], ["Ge", 0.107, 0.3549, 0.041], ["Si", 0.3746, 0.1291, 0.0524], ["Ge", 0.1223, 0.8661, 0.0384], ["Si", 0.3877, 0.6258, 0.0365], ["Ge", 0.6235, 0.365, 0.0437], ["Si", 0.8782, 0.1283, 0.0365], ["Ge", 0.5977, 0.8507, 0.042], ["Si", 0.879, 0.6299, 0.045], ["Si", 0.0229, 0.2088, 0.9873], ["Ge", 0.2438, 0.0255, 0.0073], ["Si", 0.9685, 0.766, 0.9983], ["Ge", 0.2722, 0.4599, 0.0049], ["Si", 0.4829, 0.2452, 0.0067], ["Ge", 0.7522, 0.9677, 0.0045], ["Si", 0.506, 0.68, 0.9784], ["Ge", 0.7371, 0.5159, 0.0068], ["O", 0.6714, 0.7017, 0.6631], ["O", 0.1539, 0.8829, 0.7976], ["O", 0.2288, 0.7466, 0.7388], ["O", 0.6826, 0.9734, 0.951], ["O", 0.0577, 0.2434, 0.7676], ["O", 0.851, 0.8587, 0.6783], ["O", 0.8618, 0.8433, 0.865], ["O", 0.9415, 0.6878, 0.617], ["O", 0.7923, 0.0171, 0.752], ["O", 0.5041, 0.0894, 0.7728], ["O", 0.0912, 0.5074, 0.8833], ["O", 0.1587, 0.148, 0.9868], ["Ta", 0.9655, 0.1214, 0.8931], ["O", 0.2342, 0.7464, 0.6037], ["O", 0.0828, 0.2412, 0.8796], ["O", 0.7764, 0.7861, 0.4527], ["O", 0.5671, 0.0714, 0.6012], ["O", 0.523, 0.0069, 0.8945], ["Ta", 0.8744, 0.8704, 0.4882], ["O", 0.3071, 0.2603, 0.7708], ["O", 0.7887, 0.9176, 0.5333], ["Ta", 0.1083, 0.632, 0.6088], ["O", 0.697, 0.222, 0.462], ["O", 0.3937, 0.9277, 0.8233], ["O", 0.9292, 0.5567, 0.7198], ["O", 0.4167, 0.0836, 0.4599], ["O", 0.0205, 0.3556, 0.6957], ["Ta", 0.7925, 0.774, 0.6308], ["Ta", 0.3489, 0.8518, 0.6296], ["Ta", 0.0111, 0.8937, 0.8302], ["O", 0.5111, 0.3106, 0.6321], ["O", 0.1227, 0.6228, 0.6683], ["O", 0.2454, 0.4769, 0.9499], ["O", 0.4653, 0.7737, 0.7579], ["Ta", 0.0935, 0.6187, 0.7243], ["Ta", 0.1401, 0.3729, 0.9133], ["O", 0.9084, 0.8269, 0.79], ["Ta", 0.5596, 0.7241, 0.7106], ["O", 0.3133, 0.2463, 0.6029], ["O", 0.3893, 0.1734, 0.8443], ["Ta", 0.3662, 0.3343, 0.8277], ["O", 0.8496, 0.2809, 0.8962], ["O", 0.8541, 0.5535, 0.892], ["O", 0.4964, 0.8126, 0.9562], ["O", 0.444, 0.8019, 0.675], ["Ta", 0.3745, 0.393, 0.4941], ["O", 0.6265, 0.6236, 0.4275], ["O", 0.0375, 0.3325, 0.9569], ["Ta", 0.6776, 0.3396, 0.8079], ["O", 0.2992, 0.9867, 0.7446], ["Ta", 0.3256, 0.8177, 0.7881], ["O", 0.2186, 0.7161, 0.4605], ["O", 0.4674, 0.4836, 0.4589], ["O", 0.5883, 0.3698, 0.9231], ["Ta", 0.1154, 0.6215, 0.4939], ["O", 0.0856, 0.6176, 0.5517], ["Ta", 0.7575, 0.4094, 0.9081], ["O", 0.6979, 0.4396, 0.8508], ["Ta", 0.8502, 0.865, 0.7361], ["O", 0.1282, 0.1281, 0.4318], ["O", 0.0492, 0.9742, 0.8839], ["Ta", 0.496, 0.9863, 0.9495], ["O", 0.6106, 0.007, 0.4426], ["O", 0.0496, 0.725, 0.8606], ["O", 0.5379, 0.559, 0.7161], ["Ta", 0.1539, 0.3165, 0.728], ["O", 0.1934, 0.4779, 0.6082], ["O", 0.0118, 0.5364, 0.4596], ["Ta", 0.4419, 0.1411, 0.6279], ["Ta", 0.52, 0.0557, 0.8305], ["O", 0.8018, 0.0592, 0.8861], ["Ta", 0.3892, 0.1462, 0.7339], ["O", 0.7969, 0.4429, 0.9624], ["O", 0.2034, 0.4819, 0.7336], ["O", 0.2316, 0.497, 0.5006], ["O", 0.5296, 0.1434, 0.9741], ["O", 0.7536, 0.7642, 0.919], ["Ta", 0.149, 0.5894, 0.8332], ["O", 0.0176, 0.7848, 0.7242], ["O", 0.4351, 0.4593, 0.8654], ["O", 0.4205, 0.507, 0.6485], ["O", 0.4819, 0.2645, 0.5086], ["Ta", 0.6403, 0.9171, 0.5735], ["O", 0.4818, 0.8466, 0.5932], ["O", 0.2903, 0.6851, 0.8236], ["O", 0.7441, 0.4229, 0.759], ["O", 0.3271, 0.0141, 0.6157], ["O", 0.8242, 0.2437, 0.802], ["O", 0.9648, 0.1195, 0.9487], ["Ta", 0.5415, 0.4169, 0.68], ["O", 0.2479, 0.2047, 0.6984], ["O", 0.4549, 0.5893, 0.9413], ["O", 0.6971, 0.7516, 0.5815], ["O", 0.8469, 0.2351, 0.7222], ["O", 0.6265, 0.1906, 0.835], ["Ta", 0.9091, 0.7067, 0.9022], ["O", 0.0621, 0.5991, 0.7871], ["Ta", 0.912, 0.1417, 0.7673], ["O", 0.8613, 0.3754, 0.4321], ["O", 0.6439, 0.6317, 0.9844], ["O", 0.2036, 0.8971, 0.6694], ["O", 0.9636, 0.0569, 0.8185], ["O", 0.0213, 0.0179, 0.7323], ["Ta", 0.352, 0.4109, 0.6047], ["O", 0.4026, 0.4474, 0.5531], ["O", 0.4014, 0.3506, 0.9823], ["O", 0.9492, 0.9969, 0.4594], ["Ta", 0.1516, 0.909, 0.7216], ["O", 0.9998, 0.7659, 0.4989], ["O", 0.3008, 0.3169, 0.8995], ["Ta", 0.8431, 0.4039, 0.7127], ["O", 0.7538, 0.9415, 0.6158], ["O", 0.9953, 0.7083, 0.9524], ["Ta", 0.7151, 0.9193, 0.8913], ["O", 0.5072, 0.3679, 0.7967], ["O", 0.5798, 0.0125, 0.5274], ["Ta", 0.4281, 0.4322, 0.9217], ["O", 0.4874, 0.302, 0.7153], ["O", 0.6412, 0.9278, 0.8386], ["O", 0.4601, 0.0915, 0.6823], ["O", 0.2851, 0.2968, 0.4574], ["O", 0.8763, 0.8751, 0.9877], ["O", 0.7033, 0.777, 0.7381], ["O", 0.2237, 0.4339, 0.8225], ["Ta", 0.5642, 0.123, 0.4851], ["O", 0.3831, 0.8697, 0.4328], ["O", 0.7171, 0.419, 0.6736], ["O", 0.331, 0.992, 0.9622]]}, "definitions": "The barrier for holes is the channel's valence edge less the insulator's, and that for electrons is the insulator's conduction edge less the channel's. By our own rule, the glass's valence edge passes over one filled level for every 20 anions, which in oxides usually puts it 0.2 to 0.7 eV under the highest, and with nitrogen can put it further. Its conduction edge passes over up to as many empty levels that are spread over fewer than ten atoms.", "run_times": ["r²SCAN and HSE06 on the channel's crystal in our DFT code (8 atoms): 120 s on 16 vCPUs (Intel Xeon).", "melt, quench and vibrations of the glass with PET-MAD, 6 runs (98 atoms): 900 to 1,981 s each on 4 vCPUs (AMD EPYC, Intel Xeon).", "r²SCAN relaxation of the glass in our DFT code, 6 runs (98 atoms): 135 to 507 s each on 16 vCPUs (AMD EPYC, Intel Xeon).", "levels of the glass in our DFT code, once with HSE06 and twice with dielectric-dependent PBE0, 6 runs (98 atoms): 205 to 414 s each on 16 vCPUs (AMD EPYC).", "melt and quench of the insulator on the channel with PET-MAD, 10 runs (216 atoms): 1,011 to 1,139 s each on 16 vCPUs (AMD EPYC).", "r²SCAN relaxation of the stack in our DFT code, 10 runs (216 atoms): 142 to 474 s each on 16 vCPUs (AMD EPYC, Intel Xeon)."]}